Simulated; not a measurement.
{"material": "K2SrIn7", "space_group": "Cmcm (63)", "method": "Plane-wave PAW DFT in our DFT code, on a perfect, fully ordered crystal, which may really be disordered, or stable only at another pressure or temperature. The main method, r²SCAN, relaxed it at 0 K within its space group, and searched its primitive cell for a lower electronic or magnetic state. Its Fermi surface is in r²SCAN, PBEsol, LAK (the meta-GGA of Lebeda, Aschebrock and Kümmel), HSE06 and r²SCAN with spin–orbit coupling, all from that structure and any moments, with no further search. Spin–orbit coupling is left out unless it's named. The interpolated bands were cut into sheets at a row of energies, for a thermal mean at 295 K, and Chambers's formula was summed over the electrons' semiclassical orbits on them, without magnetic breakdown. Except in any section on phonons, the scattering isn't calculated. Every state is assumed to have either the same mean free path λ or the same relaxation time, whose size then cancels from the weak-field Hall coefficient. In r²SCAN, LAK, HSE06 and r²SCAN with spin–orbit coupling the sheets are the program's coarser ones, since the run with the usual ones failed. The Hall tensors for assumed scattering in r²SCAN, LAK, HSE06 and r²SCAN with spin–orbit coupling, at 295 K, and any bands' parts of them, come instead from further runs, in which our own code summed the weak-field limit of Chambers's formula over the sheets' triangles, with no orbits. Those sheets were cut at the usual accuracy, though in LAK, HSE06 and r²SCAN with spin–orbit coupling without the program's optional refinement.", "definitions": "The Hall tensor R is that of E = (R B) × J, and is negative for electrons. Its mean is a third of its trace. The Hall density is 1/|eR|, from that mean, and counts the carriers only for a single round pocket. ρλ is the resistivity times an equal path, and its mean is that of the mean conductivity. The Hall mobility is the size of the mean R over the mean resistivity, so in an anisotropic metal it mixes directions. It's left out where the anisotropy is extreme, or puts it above the mobility for every choice of axes. The ballistic conductance is per area of the named plane. x lies along a, y in the plane of a and b, and z at right angles to both.", "tests": "Our tests, as shares of a Hall tensor's largest component (or of 0.5e-10 m³/C, if that is more), for assumed scattering: in the main method, finer meshes and sheets moved about 4,000 metals' tensors at 0 K by a median 0.3%, about one in 100 by over 10%, and the worst by 56%. Our own sum over the triangles stands in for the orbits where the usual sheets failed, where ρλ differs over tenfold between directions, or where the tensors at 0 and 295 K lie very far apart. In PBEsol, VASP with BoltzTraP2 repeated 131 cells of up to 8 atoms within a median 2.5% for equal paths and 5% for equal times, though a tenth were over about 20% off, and the worst 73%. The finer settings moved the mean transverse magnetoresistance at 100 T nm by a median 0.3% of itself and up to 20%, where it's over 0.001%. HSE06's k-mesh is twice as coarse as the others', and neither it nor the phonons' meshes were tested.", "lab_check": "Our Hall coefficients missed their lab check, which was fixed beforehand for equal paths. In 15 nonmagnetic compounds at room temperature, two of them silicides and none an aluminide, the main method's differed from the measured ones by a median 59%, with one sign wrong, and 5 of 14 elements' signs were wrong too. For equal times the compounds' differed by 57%, with no sign wrong. With the phonons' own scattering they differed by 39%, with no sign wrong, in the 14 that gave a value. Most of the measurements are of films or were read off figures, and three doubtful ones were left out. Other studies of three of our worst misses, which we looked for only afterwards, differ from those used by up to tenfold and lie nearer to ours, so these figures may overstate our errors up to twofold.", "doubts": ["Some of these results are doubtful; see the notes after them."], "with_the_phonons'_scattering": "Its phonons weren't calculated, so its stability is unchecked too.", "Hall_coefficient_at_295_K_for_assumed_scattering_1e-10_m3_C": {"r²SCAN": {"equal_mean_free_paths": {"field along a": -7.57, "field along b": 12.8, "field along c": 12.3, "mean": 5.86}, "equal_relaxation_times": {"field along a": -4.97, "field along b": 13.7, "field along c": 15.1, "mean": 7.94}}, "PBEsol": {"equal_mean_free_paths": {"field along a": -7.31, "field along b": 12.5, "field along c": 7.62, "mean": 4.27}, "equal_relaxation_times": {"field along a": -5.96, "field along b": 13.7, "field along c": 10.2, "mean": 5.98}}, "LAK": {"equal_mean_free_paths": {"field along a": -7.09, "field along b": 12.7, "field along c": 12.8, "mean": 6.13}, "equal_relaxation_times": {"field along a": -4.65, "field along b": 13.6, "field along c": 15.6, "mean": 8.17}}, "HSE06": {"equal_mean_free_paths": {"field along a": -7.58, "field along b": 12.6, "field along c": 12.9, "mean": 5.99}, "equal_relaxation_times": {"field along a": -5.16, "field along b": 13.2, "field along c": 16.1, "mean": 8.03}}, "r²SCAN with spin–orbit coupling": {"equal_mean_free_paths": {"field along a": -6.46, "field along b": 15.0, "field along c": 12.6, "mean": 7.03}, "equal_relaxation_times": {"field along a": -5.77, "field along b": 17.7, "field along c": 13.1, "mean": 8.35}}}, "its_mean_for_equal_paths": {"sign": "All 5 methods with a value have it positive, though they share that assumption.", "range_across_methods_1e-10_m3_C": 2.76, "as_percent_of_their_mean_size": 47.0}, "from_that_mean": {"r²SCAN": {"sign": "as of holes", "Hall_density_1e22_per_cm3": 1.06, "Hall_density_per_atom": 0.322, "Hall_mobility_for_each_nm_of_path_cm2_V_s": 1.38}, "PBEsol": {"sign": "as of holes", "Hall_density_1e22_per_cm3": 1.46, "Hall_density_per_atom": 0.441, "Hall_mobility_for_each_nm_of_path_cm2_V_s": 1.09}, "LAK": {"sign": "as of holes", "Hall_density_1e22_per_cm3": 1.02, "Hall_density_per_atom": 0.307, "Hall_mobility_for_each_nm_of_path_cm2_V_s": 1.42}, "HSE06": {"sign": "as of holes", "Hall_density_1e22_per_cm3": 1.04, "Hall_density_per_atom": 0.315, "Hall_mobility_for_each_nm_of_path_cm2_V_s": 1.39}, "r²SCAN with spin–orbit coupling": {"sign": "as of holes", "Hall_density_1e22_per_cm3": 0.887, "Hall_density_per_atom": 0.268, "Hall_mobility_for_each_nm_of_path_cm2_V_s": 1.55}}, "by_band_in_r²SCAN_for_equal_paths": {"about": "The bands near the Fermi level, upwards in energy, but for those with next to no part. Two that a screw axis sticks together on a face of the zone count as one.", "bands": [{"percent_of_the_conductivity": 8.5, "part_of_the_mean_Hall_coefficient_1e-10_m3_C": 5.99}, {"percent_of_the_conductivity": 32.4, "part_of_the_mean_Hall_coefficient_1e-10_m3_C": 2.33}, {"percent_of_the_conductivity": 54.7, "part_of_the_mean_Hall_coefficient_1e-10_m3_C": 1.26}, {"percent_of_the_conductivity": 4.4, "part_of_the_mean_Hall_coefficient_1e-10_m3_C": -3.72}]}, "magnetoresistance": {"about": "The rise of the resistivity in a field, in % and to no finer than 0.001, for equal paths. It depends only on the field times the path. A mean is over fields and currents along x, y and z. These values have no lab check.", "transverse_mean": {"r²SCAN": {"100 T nm": 3.7, "1000 T nm": 53.0}, "PBEsol": {"100 T nm": 3.9, "1000 T nm": 63.0}, "LAK": {"100 T nm": 3.6, "1000 T nm": 51.0}, "HSE06": {"100 T nm": 3.8, "1000 T nm": 53.0}, "r²SCAN with spin–orbit coupling": {"100 T nm": 4.5, "1000 T nm": 93.0}}, "longitudinal_mean": {"r²SCAN": {"100 T nm": 1.7, "1000 T nm": 16.0}, "PBEsol": {"100 T nm": 1.6, "1000 T nm": 16.0}, "LAK": {"100 T nm": 1.6, "1000 T nm": 15.0}, "HSE06": {"100 T nm": 1.7, "1000 T nm": 16.0}, "r²SCAN with spin–orbit coupling": {"100 T nm": 1.3, "1000 T nm": 14.0}}, "in_r²SCAN_at_100_T_nm": {"field along x": {"current along x": 1.6, "current along y": 2.0, "current along z": 4.8}, "field along y": {"current along x": 3.5, "current along y": 1.1, "current along z": 5.6}, "field along z": {"current along x": 3.7, "current along y": 2.4, "current along z": 2.3}}}, "Fermi_surface": {"r²SCAN": {"rho_lambda_1e-16_ohm_m2": {"along a": 33.7, "along b": 47.4, "along c": 51.1, "mean": 42.6}, "mean_speed_1e5_m_s": 5.77, "ballistic_conductance_1e15_S_m2": {"(001)": 0.147, "(100)": 0.201, "(010)": 0.16, "(110)": 0.196, "(101)": 0.2, "(011)": 0.167, "(111)": 0.195}}, "PBEsol": {"rho_lambda_1e-16_ohm_m2": {"along a": 30.6, "along b": 43.3, "along c": 47.5, "mean": 39.0}, "mean_speed_1e5_m_s": 5.42, "ballistic_conductance_1e15_S_m2": {"(001)": 0.159, "(100)": 0.22, "(010)": 0.176, "(110)": 0.214, "(101)": 0.219, "(011)": 0.181, "(111)": 0.214}}, "LAK": {"rho_lambda_1e-16_ohm_m2": {"along a": 34.0, "along b": 48.1, "along c": 52.1, "mean": 43.2}, "mean_speed_1e5_m_s": 5.91, "ballistic_conductance_1e15_S_m2": {"(001)": 0.145, "(100)": 0.199, "(010)": 0.158, "(110)": 0.194, "(101)": 0.199, "(011)": 0.164, "(111)": 0.194}}, "HSE06": {"rho_lambda_1e-16_ohm_m2": {"along a": 33.9, "along b": 47.8, "along c": 51.5, "mean": 43.0}, "mean_speed_1e5_m_s": 6.3, "ballistic_conductance_1e15_S_m2": {"(001)": 0.146, "(100)": 0.199, "(010)": 0.159, "(110)": 0.194, "(101)": 0.199, "(011)": 0.166, "(111)": 0.194}}, "r²SCAN with spin–orbit coupling": {"rho_lambda_1e-16_ohm_m2": {"along a": 35.6, "along b": 47.9, "along c": 59.0, "mean": 45.5}, "mean_speed_1e5_m_s": 5.51, "ballistic_conductance_1e15_S_m2": {"(001)": 0.129, "(100)": 0.189, "(010)": 0.155, "(110)": 0.184, "(101)": 0.189, "(011)": 0.159, "(111)": 0.184}}}, "at_0_K": {"Hall_coefficient_1e-10_m3_C": {"r²SCAN": {"equal_mean_free_paths": {"field along a": -6.7, "field along b": 11.7, "field along c": 14.2, "mean": 6.38}, "equal_relaxation_times": {"field along a": -5.15, "field along b": 13.3, "field along c": 17.2, "mean": 8.45}}, "LAK": {"equal_mean_free_paths": {"field along a": -5.52, "field along b": 10.3, "field along c": 14.3, "mean": 6.35}, "equal_relaxation_times": {"field along a": -5.6, "field along b": 12.5, "field along c": 15.8, "mean": 7.59}}, "HSE06": {"equal_mean_free_paths": {"field along a": -8.38, "field along b": 11.4, "field along c": 14.5, "mean": 5.86}, "equal_relaxation_times": {"field along a": -5.45, "field along b": 13.4, "field along c": 18.2, "mean": 8.72}}, "r²SCAN with spin–orbit coupling": {"equal_mean_free_paths": {"field along a": -5.62, "field along b": 16.1, "field along c": 14.2, "mean": 8.26}, "equal_relaxation_times": {"field along a": -5.82, "field along b": 18.3, "field along c": 12.8, "mean": 8.46}}}, "largest_change_of_a_component_with_finer_meshes_and_sheets_in_r²SCAN": {"equal_mean_free_paths": {"1e-10_m3_C": 0.025, "percent_of_the_largest_component": 0.2}, "equal_relaxation_times": {"1e-10_m3_C": 0.015, "percent_of_the_largest_component": 0.1}}}, "copper_calculated_likewise": {"Hall_coefficient_at_295_K_1e-10_m3_C": {"with_the_phonons'_scattering": {"r²SCAN": -0.399, "PBEsol": -0.389, "RPBE": -0.477}, "equal_mean_free_paths": {"r²SCAN": -0.357, "PBEsol": -0.358, "LAK": -0.35, "HSE06": -0.375}, "equal_relaxation_times": {"r²SCAN": -0.452, "PBEsol": -0.453, "LAK": -0.444, "HSE06": -0.472}}, "transverse_magnetoresistance_at_100_T_nm_percent": {"r²SCAN": 0.027, "PBEsol": 0.027, "LAK": 0.027, "HSE06": 0.028}}, "structure_in_r²SCAN": {"conventional_cell": {"lengths_A": [5.0575, 12.031, 19.8564], "angles_deg": [90.0, 90.0, 90.0]}, "primitive_vectors_A": [[2.5288, -6.0155, 0.0], [2.5288, 6.0155, 0.0], [0.0, 0.0, 19.8564]], "fractional_sites": [["K", 0.8398, 0.1602, 0.0523], ["K", 0.1602, 0.8398, 0.5523], ["K", 0.8398, 0.1602, 0.4477], ["K", 0.1602, 0.8398, 0.9477], ["Sr", 0.6588, 0.3412, 0.25], ["Sr", 0.3412, 0.6588, 0.75], ["In", 0.9563, 0.0437, 0.25], ["In", 0.0437, 0.9563, 0.75], ["In", 0.8772, 0.1228, 0.6297], ["In", 0.1228, 0.8772, 0.1297], ["In", 0.8772, 0.1228, 0.8703], ["In", 0.1228, 0.8772, 0.3703], ["In", 0.64, 0.36, 0.675], ["In", 0.36, 0.64, 0.175], ["In", 0.64, 0.36, 0.825], ["In", 0.36, 0.64, 0.325], ["In", 0.5418, 0.4582, 0.0721], ["In", 0.4582, 0.5418, 0.5721], ["In", 0.5418, 0.4582, 0.4279], ["In", 0.4582, 0.5418, 0.9279]]}, "notes_on_the_results": {"doubts": ["In HSE06 the program warned of a possible lower state, with a gap or unpaired spins, though true metals can get that warning too. None was searched for."]}, "run_times": ["r²SCAN relaxation of the crystal, with a search for lower electronic states, in our DFT code (20 atoms): 485 s on 32 vCPUs (Intel Xeon).", "r²SCAN Fermi sheets at 295 K, with their orbits in a magnetic field, in our DFT code, in which at least one calculation stopped for want of memory: 156 s on 16 vCPUs (AMD EPYC).", "r²SCAN Fermi sheets at 295 K, with their orbits in a magnetic field, in our DFT code (20 atoms): 89 s on 16 vCPUs (AMD EPYC).", "r²SCAN Fermi sheets at 0 K, with their orbits in a magnetic field, in our DFT code, 2 runs (20 atoms): 95 to 214 s each on 16 vCPUs (AMD EPYC 9755, Intel Xeon).", "PBEsol Fermi sheets at 295 K, with their orbits in a magnetic field, in our DFT code (20 atoms): 385 s on 16 vCPUs (Intel Xeon).", "LAK Fermi sheets at 295 K, with their orbits in a magnetic field, in our DFT code, in which at least one calculation stopped for want of memory: 184 s on 16 vCPUs (AMD EPYC).", "LAK Fermi sheets at 295 K, with their orbits in a magnetic field, in our DFT code (20 atoms): 117 s on 16 vCPUs (AMD EPYC).", "LAK Fermi sheets at 0 K, with their orbits in a magnetic field, in our DFT code (20 atoms): 291 s on 16 vCPUs (Intel Xeon).", "HSE06 Fermi sheets at 295 K, with their orbits in a magnetic field, in our DFT code, in which at least one calculation stopped for want of memory: 305 s on 16 vCPUs (AMD EPYC).", "HSE06 Fermi sheets at 295 K, with their orbits in a magnetic field, in our DFT code (20 atoms): 110 s on 16 vCPUs (AMD EPYC).", "HSE06 Fermi sheets at 0 K, with their orbits in a magnetic field, in our DFT code (20 atoms): 363 s on 16 vCPUs (Intel Xeon).", "r²SCAN with spin–orbit coupling Fermi sheets at 295 K, with their orbits in a magnetic field, in our DFT code, in which at least one calculation stopped for want of memory: 339 s on 16 vCPUs (AMD EPYC).", "r²SCAN with spin–orbit coupling Fermi sheets at 295 K, with their orbits in a magnetic field, in our DFT code (20 atoms): 161 s on 16 vCPUs (AMD EPYC).", "r²SCAN with spin–orbit coupling Fermi sheets at 0 K, with their orbits in a magnetic field, in our DFT code (20 atoms): 461 s on 16 vCPUs (AMD EPYC 9755).", "r²SCAN Fermi sheets at 295 K, for the sum over their triangles, in our DFT code (20 atoms): 442 s on 16 vCPUs (AMD EPYC 9755).", "LAK Fermi sheets at 295 K, for the sum over their triangles, in our DFT code (20 atoms): 125 s on 16 vCPUs (AMD EPYC).", "HSE06 Fermi sheets at 295 K, for the sum over their triangles, in our DFT code (20 atoms): 251 s on 16 vCPUs (AMD EPYC).", "r²SCAN with spin–orbit coupling Fermi sheets at 295 K, for the sum over their triangles, in our DFT code (20 atoms): 425 s on 16 vCPUs (Intel Xeon)."]}